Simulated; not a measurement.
{"formula": "La4Y5", "space_group": "I4/mmm", "property": "magnetic moments under pressure", "method": {"name": "r²SCAN, from cells of slightly less and more volume with the shape and atoms relaxed, at 0 K", "program": "dft", "known_error": "In our tests of r²SCAN on three strongly magnetic metals, the net moment's fall with pressure was within 12% of the measured one in two of them, but three times too small in YFe₂, and in 29 crystals whose d ln m/d ln V was 1 or more, another meta-GGA found no magnetic order in half, and typically differed by a factor of two in the rest."}, "notes": ["The remaining notes are on the crystal's structure and ground state.", "r²SCAN can give a metal moments that are too large, or that the real one lacks, and can choose the wrong order."], "caution": "The crystal's structure or ground state is in some doubt; see the notes after the results.", "structure": {"cell": {"a": 11.035, "c": 5.288}, "sites": [["La", "8i", 0.3338, 0, 0], ["Y", "2a", 0, 0, 0], ["Y", "8h", 0.3326, 0.3326, 0]], "relaxed_in": "r²SCAN", "starting_structure": "a calculated one from the Alexandria database"}, "values": {"log_moment_slope_with_log_volume": 1.68, "hydrostatic_bulk_modulus_GPa": 30.0}, "ground_state": {"method": "r²SCAN", "program": "dft", "energy_above_hull_meV_per_atom": 39, "magnetic_order": "ferromagnetic"}, "notes_on_the_results": {"notes": ["With 2% less and more volume (steps of 0.02 in ln V), and the shape and atoms relaxed, in the same magnetic order, the pressure changes by +0.62 and −0.58 GPa, which is a bulk modulus of 30.0 GPa. Each 1% of volume changes a by 0.32% and c by 0.35%.", "The integral of the spin density's size, which is 0.75 μB per atom, changes by −3.41% when squeezed and by +3.32% when stretched, so d ln m/d ln V is 1.68. The net moment changes by +0.013 and −0.011 μB per formula unit.", "The remaining notes are on the crystal's structure and ground state.", "In its magnetic order, a distortion strains the crystal by up to 1.3% and shifts atoms by up to 0.02 Å, which is averaged out in the structure that is given."]}, "run_times": {"this_property": ["r²SCAN relaxation in a fixed cell, 6 runs (9 atoms, 320 k-points, spin-polarised): from 89 s (1 step) to 2.4 min (3 steps) on 16 vCPUs (Intel Xeon), summing to 12 min."]}}